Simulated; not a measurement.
{"formula": "Ba2Ir2SnSi", "space_group": "P4mm", "property": "magnetic ground state among collinear orders", "method": {"name": "r²SCAN+rVV10", "program": "dft", "known_error": "On metals with no moment on V to Ni or in an f shell in our tests, it told rightly whether a magnet has a net moment or is an antiferromagnet in 4 of 7, gave moments to 7 of 18 that have no magnetic order, and made weak magnets' moments several times too large. Its competing phases and elements may have used any of our builds. Put on one zero, their energies agreed within 0.13 meV per atom in nine of ten, but about one magnetic run in fifty ended in another state."}, "notes": ["The moments are spins alone, and a site's is that within a sphere whose radius is about 0.4 of its atom's shortest bond.", "A label such as Ba1 counts that element's sites, in the structure's order."], "caution": "Some of these results are doubtful; see the notes after them.", "values": {"magnetic_order": "antiferromagnetic", "kind_of_order_is_decided_in_this_method": false, "net_moment_μB_per_formula_unit": 0.0, "site_moments_μB": {"Ba1": [0.05, -0.05], "Ba2": [0.05, -0.05], "Ir": [0.01, -0.01], "Si": [0.01, -0.01]}, "list_of_orders": [{"order": "the ground state's order (spins opposed in none of the Ba1–Ba1 pairs at 4.25 Å, none of the Ba2–Ba2 pairs at 4.25 Å and all of the Ba1–Ba2 pairs at 6.55 Å)", "energy_meV_per_magnetic_atom": -0.7}, {"order": "parallel spins", "energy_meV_per_magnetic_atom": 0}, {"order": "spins opposed in half of the Ba2–Ba2 pairs at 4.25 Å", "energy_meV_per_magnetic_atom": 8.8}]}, "structure": {"cell": {"a": 4.25, "c": 9.731}, "sites": [["Ba", "1a", 0, 0, 0], ["Ba", "1b", 0.5, 0.5, 0.4014], ["Ir", "2c", 0.5, 0, 0.7231], ["Sn", "1a", 0, 0, 0.5622], ["Si", "1b", 0.5, 0.5, 0.8321]], "relaxed_in": "r²SCAN+rVV10", "starting_structure": "a calculated one from the Open Quantum Materials Database"}, "ground_state": {"method": "r²SCAN+rVV10", "program": "dft", "energy_above_hull_meV_per_atom": 114}, "notes_on_the_results": {"notes": ["By their coarse meshes of k-points, the list's energies can be several meV off.", "The magnetic order is undecided, since the lowest states are too close to rank with confidence. One of them has a net moment of 0.8 μB per formula unit, and the values are for another. Spins are parallel out to 6.01 Å, and opposed in all of the Ba1–Ba2 pairs at 6.55 Å and in none at 7.77 Å. Each spin is spread over several atoms or lies between them. The spin density's absolute value adds up to 0.74 μB per formula unit, and the moments within atomic spheres, without their signs, to 0.13. The state that counts as parallel spins has a net moment of 0.77 μB per formula unit. DFT often gives a metal weak moments that the real one lacks, so this one's may not be real.", "This is the lowest state found from 17 collinear starts. The list's distances and energies, per Ba, are from rougher runs with fewer k-points, on the structure relaxed from parallel spins. With the two compared states relaxed and with the full k-points, this state lies 1.5 meV per Ba below parallel spins. Most of the moment lies outside the spheres of the atoms that count as magnetic, so these energies aren't couplings between those atoms' spins. The list leaves out the starts that lost their opposed spins, or that were compared only on other k-points, and some higher states. On the structure relaxed from parallel spins, this order lies 1.5 meV per Ba below them with the full k-points, and 1.3 below them with a finer mesh.", "Its bands and formation energy have no values with spin–orbit coupling, since the run with it ended with other moments than the run without, which may or may not be the coupling's doing."]}}